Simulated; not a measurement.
{"formula": "Sr5CaAl2O8F2", "space_group": "Fmm2", "property": "point defect", "of": {"defect": "F vacancy"}, "method": {"name": "DD-RSH-CAM supercell at one k-point, with the atoms held where r²SCAN left them after a search in PBEsol, and corrected for its size", "program": "VASP 6.6.1, with our DFT code for the band gap and the permittivities, and pydefect 0.10.1 for the correction", "known_error": "Seven anion vacancies' levels were 0.2 eV from measured ones on average."}, "notes": ["Charges from +1 to −1 were calculated, in a supercell of 72 atoms whose images lie 9.5 Å apart. There, at one mean-value k-point, away from Γ, VASP relaxed six defect structures with PBEsol, and then, with r²SCAN, the best at each charge that the defect held. A relaxation stops, often at its first step in the second functional, once it is predicted to gain under 4 meV more in the first or 8 meV in the second, and that gain is counted. One that runs out of steps may have up to 50 meV left. The size correction (after Kumagai and Oba) uses a static permittivity of 16.1 to 17.1 by axis.", "In our tests on nine oxides of Zn, Cd or main-group metals, DD-RSH-CAM's gap was always wider than the measured one, by 0.7 eV on average. So this gap may be too wide, and levels may lie nearer one edge or both than is given.", "The remaining notes are on the crystal's structure and ground state.", "The gap in r²SCAN is typically 20 to 30% too narrow, by our tests."], "values": {"host_band_gap_eV": 7.8, "stable_charges": [1, 0, -1], "transition_levels": [{"charges": "+1/0", "above_valence_band_eV": 4.74, "below_conduction_band_eV": 3.06}, {"charges": "0/-1", "above_valence_band_eV": 5.99, "below_conduction_band_eV": 1.81}]}, "structure": {"cell": {"a": 9.514, "b": 11.077, "c": 9.41}, "sites": [["Sr", "4a", 0, 0, 0], ["Sr", "8b", 0.25, 0.25, 0.0903], ["Sr", "8d", 0.1678, 0, 0.3359], ["Ca", "4a", 0, 0, 0.6623], ["Al", "8c", 0, 0.2497, 0.3366], ["O", "8c", 0, 0.1471, 0.4831], ["O", "8c", 0, 0.1466, 0.1934], ["O", "16e", 0.1418, 0.1473, 0.8327], ["F", "8d", 0.2441, 0, 0.5872]], "relaxed_in": "r²SCAN", "starting_structure": "a calculated one from the Materials Project"}, "ground_state": {"method": "r²SCAN", "program": "our DFT code", "energy_above_hull_meV_per_atom": 9, "magnetic_order": "none"}, "notes_on_the_results": {"notes": ["VASP then ran DD-RSH-CAM on three of the defect's structures and on the perfect cell, with the atoms held. Those are the states that were stable in r²SCAN or might become so, and the hybrid hasn't tested any other charge. The valence-band top is the perfect cell's highest level, moved by r²SCAN's step from its k-point to the true top, and the gap of 7.8 eV is DD-RSH-CAM's by our DFT code. DD-RSH-CAM's share of exact exchange falls from 100% at short range to 31% at long range, which is the inverse of the crystal's electronic permittivity, and is half way between at 0.3 Å.", "As the Fermi level rises through the gap, the defect's charge goes from +1 to 0, then −1. (+1/0) lies 4.74 eV above the valence-band top and 3.06 eV below the conduction-band bottom. (0/−1) lies 5.99 eV above the valence-band top and 1.81 eV below the conduction-band bottom.", "Counting from the valence-band top, the study from r²SCAN's energies, in HSE06's gap of 6.0 eV, has (+1/0) at 3.49 eV; (0/−1) at 4.82 eV. That puts (+1/0) 2.50 eV and (0/−1) 1.18 eV below HSE06's conduction-band bottom.", "At a charge of +1, its nearest Ca (at first 2.43 Å away) moves about 0.1 Å outwards, and its 5 nearest Sr (at first 2.47 to 2.77 Å away) move about 0.05 Å outwards. At a charge of 0, with one unpaired electron and 78% of the atoms' spin on five Sr and one Ca, its nearest Ca (at first 2.43 Å away) moves by under 0.05 Å on average, and its 5 nearest Sr (at first 2.47 to 2.77 Å away) move by under 0.05 Å on average. At a charge of −1, its nearest Ca (at first 2.43 Å away) moves about 0.05 Å inwards, and its 5 nearest Sr (at first 2.47 to 2.77 Å away) move about 0.05 Å inwards."]}, "run_times": {"this_property": ["Our DFT code, r²SCAN DFPT permittivity and Born charges with their ground state (18 atoms, 36 k-points, further k-points of its own for the field's response): 16 s on 16 vCPUs (AMD EPYC).", "Our DFT code, RPA@r²SCAN dielectric matrix at one q-point with its ground state (18 atoms, 4 k-points, 1,034 empty bands, 150 eV screening cutoff): 51 s on 16 vCPUs (Intel Xeon).", "Our DFT code, DD-RSH-CAM single point (18 atoms, 3×3×3 k-mesh): 36 s on 16 vCPUs (Intel Xeon).", "Our DFT code, DD-RSH-CAM's screened stand-in single point with band energies (18 atoms, 3×3×3 k-mesh, bands at 2 k-points): 70 s on 16 vCPUs (Intel Xeon).", "Our DFT code, r²SCAN single point (18 atoms, 36 k-points): 14 s on 4 vCPUs (Intel Xeon).", "Our DFT code, HSE06 single point with band energies (18 atoms, 3×3×3 k-mesh, bands at 2 k-points): 69 s on 16 vCPUs (Intel Xeon).", "Our DFT code, r²SCAN single point with band energies (18 atoms, 75 k-points, bands at 4 k-points): 16 s on 4 vCPUs (Intel Xeon).", "Our DFT code, r²SCAN DFPT Γ-point phonons, permittivity and Born charges with their ground state (18 atoms, 36 k-points, further k-points of its own for the field's response): 35 s on 16 vCPUs (AMD EPYC).", "pydefect, finite-size charge corrections, 7 runs: 2 to 3 s each on 4 vCPUs (AMD EPYC), summing to 15 s.", "Its runs, timed or not, include those on the perfect crystal, and the semilocal search for the defect's structures."]}}